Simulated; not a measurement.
{"material": "amorphous SiO₂/largely crystalline HfO₂ with an oxide layer of 50% Po and 50% Ti", "family": "dipole layers between amorphous silica and largely crystalline hafnia", "design": {"dopant": "Po", "codopant": "Ti", "share": 50}, "added_cations_1e14_per_cm2": {"Po": 3.63, "Ti": 3.63}, "method": "Learned potentials made this structure. NEP89 quenched the two films, and PET-MAD relaxed them, and then, with every mass set to 25 u, melted the middle of the stack at 5000 K, held it at 3200 K for 4.5 ps, cooled it to 1400 K in 9 ps and then to 100 K, and relaxed it. r²SCAN at 500 eV (PAW, Γ point, dipole correction) then relaxed it for up to 12 steps, towards 0.12 eV/Å. Atoms tagged 0 stayed where the potentials put them, and those tagged 2 moved as one body. The undoped stacks' and crystalline oxides' values were calculated beforehand in the DFT code, with the same PAW files. A threshold shift is the vacuum step of a blank, which is the same stack with a layer of HfO₂, less this stack's.", "check_against_measurements": "This method missed its check: for six elements, differences between mean shifts were 0.32 V off, where 0.25 was allowed and predicting no change gives 0.44. That supports a large change's direction, and not its size. The other quantities are unchecked. No measured shift was compared for Po. Measured with Ti alone, in other stacks: about +0.25 V for 1 nm of its oxide (Maeng et al., Applied Physics Letters 96, 082905, 2010).", "limits": "There is no silicon channel, gate metal or fixed charge, and the layer was put at the interface by hand. The potentials have no explicit long-range electrostatics. PET-MAD's energies favour large dipoles more than r²SCAN's do, so it probably exaggerates differences between layers. The slab's free faces can set its gap. The melt's height is fixed by an assumed volume for each oxide, which the added thickness mostly repeats.", "note": "This is one small glass. Its step scatters from glass to glass by 0.6 to 1.2 V, depending on the layer, so only the mean of many is a prediction. A state's shares are as the DFT code divides it among the atoms, and another division would give other shares.", "zero_of_the_shifts": "The blank only adds HfO₂ to HfO₂, which should shift nothing, yet its vacuum step lies 0.26 ± 0.05 V from that of the stack with no layer, for an unknown cause. So the zero of these shifts is unsure by about that much, and those from the blank were mostly more negative than the measured ones.", "threshold_shift_of_all_cells_V": {"mean": -0.823, "standard_error": 0.069, "cells": 125, "mean_from_the_stack_with_no_layer": -0.55}, "r2SCAN": {"vacuum_step_hafnia_less_silica_eV": -1.872, "slab_gap_eV": 2.498, "highest_filled_state_shares": {"Si": 0.01, "O": 0.93, "Hf": 0.01, "Ti": 0.01, "Po": 0.04}, "lowest_empty_state_shares": {"Si": 0.0, "O": 0.44, "Hf": 0.04, "Ti": 0.02, "Po": 0.5}, "threshold_shift_V": -0.06, "largest_force_left_eV_per_angstrom": 1.002, "dopants": {"Po": {"effective_coordination_number": 3.66, "oxygen_bond_angstrom": 2.081, "share_of_its_oxygens_on_Si": 0.23, "share_of_its_oxygens_on_Hf": 0.46}, "Ti": {"effective_coordination_number": 4.58, "oxygen_bond_angstrom": 1.881, "share_of_its_oxygens_on_Si": 0.28, "share_of_its_oxygens_on_Hf": 0.39}}, "Si_O_Si_bridges": 43, "oxygens_on_one_Si": 10, "O_O_bonds": 0}, "structure_from_the_learned_potentials": {"cell_angstrom": [10.5, 10.5, 29.0], "elements": "Si O O O O Si Si O O O Si O Si O O Si Si O Si Si O O O O O O O Si O O Si O O O O O O O Si O Si Si O O Si O Si O O O O Si O O O O Si O O O Si O O Si O O Si O O Si Si Si O Hf Hf O O O O O O O O Hf O Hf O O O O O Hf O Hf O Hf O O O O O Hf Hf O O Hf Hf O O O O O Hf Hf O O O O Hf Hf O O O O Hf Hf O O O O Hf Hf O O Hf Hf O Hf Hf O O O Hf O O O O Ti O O O Po O Po O O Ti O Ti Ti O Po O O Po O O O", "tags": "000001011011011100101010101100101100001101100101011011011110000110100100221222121111112221212121122121112212111222111122122112111222222112212211111111111111111111111111", "positions_angstrom": [[2.89, 8.423, 5.741], [7.888, 6.806, 6.089], [8.286, 2.009, 7.067], [9.665, 8.575, 5.593], [4.387, 8.602, 5.165], [1.726, 8.949, 11.1], [6.776, 9.222, 8.622], [4.187, 3.418, 9.759], [9.959, 1.675, 14.036], [8.072, 8.752, 7.758], [9.282, 7.036, 14.977], [10.035, 4.961, 10.512], [1.938, 3.24, 6.808], [7.148, 10.18, 9.847], [5.427, 3.221, 12.366], [8.862, 5.909, 9.914], [1.843, 8.073, 8.282], [3.144, 2.26, 6.328], [6.574, 2.181, 11.941], [1.388, 6.0, 6.282], [6.532, 0.576, 12.27], [4.971, 0.527, 5.576], [3.043, 9.12, 11.998], [1.742, 9.541, 5.383], [7.378, 5.615, 10.501], [8.966, 5.626, 8.277], [9.199, 7.382, 10.618], [9.595, 2.289, 12.534], [0.643, 9.047, 7.741], [0.4, 2.81, 6.504], [0.541, 1.137, 10.036], [2.182, 4.626, 6.045], [6.608, 8.431, 11.831], [8.034, 2.687, 12.467], [7.006, 9.18, 5.33], [5.868, 2.868, 6.02], [1.496, 6.551, 7.814], [10.315, 5.756, 5.985], [1.495, 6.085, 14.224], [6.119, 7.867, 9.317], [8.16, 8.385, 6.164], [7.238, 9.869, 11.469], [9.959, 1.503, 11.181], [10.125, 0.452, 6.113], [8.85, 5.644, 6.654], [1.91, 1.964, 10.323], [0.329, 9.528, 6.203], [2.08, 7.952, 9.856], [4.987, 1.571, 8.079], [1.065, 10.155, 10.265], [0.904, 5.942, 12.698], [9.874, 1.693, 7.085], [8.793, 9.672, 11.89], [4.63, 6.697, 11.808], [2.157, 7.042, 5.305], [5.992, 5.106, 14.138], [9.488, 8.201, 12.026], [2.071, 4.458, 10.922], [0.573, 8.463, 12.119], [5.635, 9.435, 7.495], [4.702, 1.822, 6.487], [6.578, 3.609, 8.381], [3.113, 8.473, 7.358], [0.655, 4.761, 11.65], [2.873, 6.919, 14.135], [1.97, 3.516, 8.393], [2.58, 3.355, 9.861], [10.328, 1.296, 8.57], [8.047, 4.34, 6.19], [5.508, 2.688, 9.17], [7.188, 3.207, 6.912], [5.518, 9.542, 5.882], [3.486, 2.124, 22.007], [10.486, 0.654, 23.4], [1.682, 7.352, 18.664], [6.982, 2.123, 22.011], [5.231, 4.611, 23.777], [5.237, 7.052, 23.828], [8.762, 8.761, 20.096], [5.238, 9.86, 23.773], [7.117, 10.432, 14.894], [7.08, 2.957, 18.403], [1.748, 8.751, 20.186], [3.477, 10.105, 19.663], [3.436, 3.249, 18.258], [10.436, 4.897, 19.712], [10.483, 4.652, 21.82], [10.48, 7.375, 22.015], [10.491, 9.903, 21.816], [8.682, 0.839, 19.996], [1.738, 9.858, 23.771], [5.015, 7.434, 18.258], [3.483, 4.652, 21.821], [3.542, 4.784, 19.679], [10.484, 2.126, 22.014], [7.051, 4.695, 19.652], [1.761, 0.8, 20.028], [3.484, 7.373, 22.017], [8.732, 4.611, 23.775], [7.565, 5.647, 17.878], [6.988, 7.371, 22.008], [1.611, 2.25, 18.574], [8.785, 7.383, 18.391], [10.419, 3.455, 18.16], [1.738, 1.799, 23.823], [3.487, 0.653, 23.398], [5.22, 2.254, 17.921], [8.73, 7.056, 23.835], [7.76, 0.336, 17.852], [0.419, 6.97, 15.089], [8.816, 3.465, 20.124], [3.49, 9.898, 21.816], [6.984, 5.905, 23.404], [8.732, 3.241, 22.302], [5.232, 3.534, 20.134], [3.328, 8.702, 18.123], [1.696, 3.526, 20.152], [5.237, 0.725, 19.385], [6.983, 0.656, 23.402], [8.734, 8.491, 22.299], [10.467, 0.948, 18.208], [1.732, 4.608, 23.776], [8.738, 9.864, 23.768], [5.365, 5.96, 19.595], [6.685, 5.363, 16.018], [1.733, 8.489, 22.299], [1.698, 5.999, 20.115], [5.13, 8.787, 20.136], [1.422, 2.042, 16.202], [5.232, 1.804, 23.83], [5.233, 3.243, 22.302], [5.237, 8.489, 22.301], [1.728, 7.05, 23.829], [6.984, 9.901, 21.819], [10.479, 5.904, 23.405], [6.96, 9.96, 19.63], [0.043, 6.222, 18.137], [1.735, 3.241, 22.3], [3.481, 5.903, 23.407], [5.042, 8.9, 14.086], [8.732, 1.804, 23.829], [6.985, 4.649, 21.82], [10.462, 10.104, 19.738], [8.982, 7.566, 13.444], [8.83, 2.136, 16.475], [2.882, 0.715, 17.828], [1.647, 4.613, 14.904], [5.196, 0.112, 14.989], [8.733, 6.04, 20.0], [4.936, 1.675, 14.225], [0.061, 8.727, 18.233], [1.802, 10.407, 16.309], [3.288, 6.162, 18.166], [8.671, 0.03, 16.049], [3.191, 10.272, 15.003], [8.585, 5.59, 15.214], [3.994, 7.934, 13.063], [6.915, 8.358, 18.368], [8.814, 2.106, 18.604], [6.139, 6.968, 10.865], [8.75, 7.991, 16.205], [10.414, 3.282, 15.474], [6.428, 2.147, 10.342], [0.086, 3.571, 12.599], [4.568, 3.706, 14.181], [5.525, 6.836, 16.474], [5.517, 3.647, 16.276], [5.243, 0.714, 16.682]]}, "structure_after_r2SCAN": {"cell_angstrom": [10.5, 10.5, 29.0], "elements": "Si O O O O Si Si O O O Si O Si O O Si Si O Si Si O O O O O O O Si O O Si O O O O O O O Si O Si Si O O Si O Si O O O O Si O O O O Si O O O Si O O Si O O Si O O Si Si Si O Hf Hf O O O O O O O O Hf O Hf O O O O O Hf O Hf O Hf O O O O O Hf Hf O O Hf Hf O O O O O Hf Hf O O O O Hf Hf O O O O Hf Hf O O O O Hf Hf O O Hf Hf O Hf Hf O O O Hf O O O O Ti O O O Po O Po O O Ti O Ti Ti O Po O O Po O O O", "tags": "000001011011011100101010101100101100001101100101011011011110000110100100221222121111112221212121122121112212111222111122122112111222222112212211111111111111111111111111", "positions_angstrom": [[2.89, 8.423, 5.741], [7.888, 6.806, 6.089], [8.286, 2.009, 7.067], [9.665, 8.575, 5.593], [4.387, 8.602, 5.165], [1.69, 8.929, 11.103], [6.776, 9.222, 8.622], [4.21, 3.452, 9.684], [10.038, 1.625, 13.872], [8.072, 8.752, 7.758], [9.376, 6.879, 14.754], [10.108, 5.017, 10.461], [1.938, 3.24, 6.808], [7.148, 10.152, 9.86], [5.061, 3.068, 12.132], [8.896, 5.921, 9.884], [1.843, 8.073, 8.282], [3.144, 2.26, 6.328], [6.416, 2.108, 12.035], [1.388, 6.0, 6.282], [6.373, 0.442, 12.26], [4.971, 0.527, 5.576], [2.998, 9.152, 12.023], [1.742, 9.541, 5.383], [7.436, 5.612, 10.527], [8.966, 5.626, 8.277], [9.219, 7.432, 10.498], [9.543, 2.325, 12.462], [0.643, 9.047, 7.741], [0.4, 2.81, 6.504], [0.596, 1.114, 9.984], [2.182, 4.626, 6.045], [6.593, 8.365, 11.834], [7.966, 2.586, 12.354], [7.006, 9.18, 5.33], [5.868, 2.868, 6.02], [1.496, 6.551, 7.814], [10.315, 5.756, 5.985], [1.642, 6.058, 14.1], [6.144, 7.846, 9.31], [8.16, 8.385, 6.164], [7.211, 9.809, 11.459], [10.098, 1.699, 11.101], [10.125, 0.452, 6.113], [8.85, 5.644, 6.654], [2.1, 1.726, 10.121], [0.329, 9.528, 6.203], [2.111, 7.972, 9.858], [4.987, 1.571, 8.079], [0.904, 10.091, 10.329], [1.13, 5.928, 12.558], [9.874, 1.693, 7.085], [8.772, 9.668, 11.885], [4.565, 6.724, 11.71], [2.157, 7.042, 5.305], [5.927, 5.006, 13.872], [9.483, 8.192, 11.928], [2.02, 4.139, 10.996], [0.564, 8.41, 12.142], [5.635, 9.435, 7.495], [4.702, 1.822, 6.487], [6.578, 3.609, 8.381], [3.113, 8.473, 7.358], [0.66, 4.717, 11.626], [2.981, 6.969, 14.099], [1.97, 3.516, 8.393], [2.628, 3.225, 9.816], [10.328, 1.296, 8.57], [8.047, 4.34, 6.19], [5.534, 2.665, 9.183], [7.188, 3.207, 6.912], [5.518, 9.542, 5.882], [3.609, 1.983, 21.612], [10.608, 0.513, 23.005], [1.776, 7.29, 18.213], [7.104, 1.982, 21.617], [5.354, 4.47, 23.382], [5.359, 6.911, 23.433], [8.914, 8.633, 19.727], [5.36, 9.72, 23.378], [7.567, 10.2, 14.562], [7.218, 2.759, 18.122], [1.878, 8.617, 19.769], [3.642, 9.99, 19.28], [3.505, 3.285, 17.887], [10.572, 4.798, 19.322], [10.605, 4.511, 21.425], [10.603, 7.234, 21.62], [10.614, 9.762, 21.421], [8.804, 0.714, 19.693], [1.861, 9.717, 23.376], [5.13, 7.37, 17.872], [3.606, 4.511, 21.426], [3.649, 4.759, 19.287], [10.606, 1.985, 21.619], [7.174, 4.558, 19.274], [1.941, 0.657, 19.579], [3.607, 7.232, 21.622], [8.854, 4.47, 23.38], [7.678, 5.505, 17.534], [7.111, 7.23, 21.614], [1.762, 2.157, 18.199], [8.879, 7.269, 18.061], [10.616, 3.423, 17.678], [1.861, 1.658, 23.428], [3.609, 0.512, 23.003], [5.297, 2.218, 17.686], [8.853, 6.915, 23.44], [8.019, 0.116, 17.526], [0.501, 6.906, 14.906], [8.998, 3.336, 19.717], [3.613, 9.757, 21.422], [7.107, 5.764, 23.009], [8.855, 3.1, 21.907], [5.328, 3.387, 19.698], [3.449, 8.731, 17.634], [1.768, 3.396, 19.774], [5.416, 0.591, 19.054], [7.106, 0.515, 23.008], [8.856, 8.35, 21.905], [10.594, 0.9, 17.901], [1.854, 4.467, 23.381], [8.861, 9.723, 23.373], [5.483, 5.837, 19.178], [6.79, 5.313, 15.682], [1.856, 8.348, 21.904], [1.827, 5.9, 19.67], [5.208, 8.634, 19.741], [1.588, 1.941, 15.911], [5.354, 1.663, 23.435], [5.356, 3.102, 21.907], [5.36, 8.348, 21.906], [1.85, 6.909, 23.434], [7.107, 9.76, 21.424], [10.602, 5.763, 23.01], [7.115, 9.85, 19.269], [0.138, 6.144, 17.764], [1.857, 3.1, 21.905], [3.604, 5.762, 23.012], [4.97, 9.077, 14.077], [8.855, 1.663, 23.434], [7.108, 4.508, 21.426], [10.601, 9.987, 19.354], [8.978, 7.405, 13.262], [8.958, 2.019, 16.197], [3.309, 0.824, 17.454], [1.794, 4.584, 14.756], [5.788, 0.267, 14.588], [8.846, 5.903, 19.647], [6.122, 2.086, 14.087], [0.157, 8.678, 17.801], [2.587, 10.617, 15.698], [3.413, 6.155, 17.767], [9.072, -0.078, 15.766], [3.732, 11.399, 14.381], [8.767, 5.373, 14.947], [4.053, 7.974, 12.987], [7.029, 8.234, 18.054], [8.932, 1.961, 18.286], [6.136, 6.911, 10.823], [8.786, 7.817, 15.943], [10.499, 3.252, 15.314], [6.379, 2.064, 10.385], [-0.137, 3.737, 12.664], [4.664, 3.516, 14.118], [5.694, 6.836, 16.09], [5.63, 3.701, 16.202], [5.611, 0.707, 16.289]]}, "run_times": ["melt and quench of 2 cells with the learned potential PET-MAD, 64 runs (168 atoms): 2,137 to 4,847 s each on 4 vCPUs (AMD EPYC, Intel Xeon).", "r²SCAN relaxation, 127 runs (168 atoms): 443 to 2,405 s each on 16 vCPUs (AMD EPYC, Intel Xeon).", "HSE06 single point, 4 runs (168 atoms): 873 to 1,854 s each on 16 vCPUs (AMD EPYC, Intel Xeon)."]}